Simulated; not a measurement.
{"formula": "Sr2NiPoO6", "space_group": "C2/m", "property": "magnetic ordering temperature, exchange couplings and magnons", "method": {"name": "r²SCAN linear response, with a classical Monte Carlo", "program": "The DFT code and UppASD 6.0.2", "known_error": "On insulators it came within a fifth of the measured ordering temperature for 10 of 16 in our first test, but within a quarter for only 3 of 11 in a second, where it gave 0.5 to 5 times the measured one."}, "notes": ["The spins are turned slightly, with all the electrons free to relax, and the energy is mapped on E = −Σ J e·e over pairs of unit vectors, so a positive J favours parallel spins.", "The response is on a k-mesh of 96 points, with 212 empty bands and a smearing of 0.05 eV.", "The response leaves out the U with which the crystal was relaxed.", "The Curie–Weiss temperature is much rougher than an ordering temperature, and can have the wrong sign where couplings compete.", "A coupling's neighbours are the number of such pairs that an atom of its first site has, on average.", "With the same couplings, quantum spins S would have mean-field and Curie–Weiss temperatures (S + 1)/S times as large as these classical ones.", "For Cr, Mn, Fe and Ni, r²SCAN's couplings are about 1.1 to 1.7 times too strong (judging by Alaei et al., arXiv:2504.15764). Classical spins order too low, which partly hides that in the temperature.", "The values leave out spin–orbit coupling.", "The remaining notes are on the crystal's structure and ground state.", "Nearly all the compounds of Po from which the hull is built are copies of like elements' compounds, so a missing competing phase is likelier than usual.", "In our tests on oxides of divalent Mn or Ni, the gap in r²SCAN with a U was mostly too narrow, by up to 1.8 eV.", "r²SCAN+U can choose the wrong magnetic order, or give one to a crystal that really has none."], "caution": "Some of these results are doubtful; see the notes after them.", "structure": {"cell": {"a": 9.896, "b": 5.69, "c": 5.775, "beta": 125.68}, "sites": [["Sr", "4i", 0.2513, 0, 0.7581], ["Ni", "2a", 0, 0, 0], ["Po", "2d", 0, 0.5, 0.5], ["O", "4i", 0.2513, 0, 0.3251], ["O", "8j", 0.0405, 0.2499, 0.788]], "relaxed_in": "r²SCAN+U (U = 2.4 eV on Ni)", "starting_structure": "a calculated one, made by putting other elements into a structure from the Materials Project or the Crystallography Open Database, with its cell estimated from like compounds, by learned potentials and a fit to DFT's volumes"}, "values": {"neel_temperature_K": 106, "mean_field_temperature_K": 172, "curie_weiss_temperature_K": -267, "model_keeps_the_order": true, "magnon_bandwidth_meV": 72, "fastest_magnon_speed_km_per_s": 44, "mean_spins_with_what_they_induce_μB": {"Ni": 1.87}, "chief_couplings": [{"pair": "Ni–Ni", "distance_Å": 5.69, "neighbours": 2, "spins": "opposed", "J_meV": -9.7}, {"pair": "Ni–Ni", "distance_Å": 5.71, "neighbours": 8, "spins": "half opposed", "J_meV": -6.2}, {"pair": "Ni–Ni", "distance_Å": 5.77, "neighbours": 2, "spins": "opposed", "J_meV": -6.4}, {"pair": "Ni–Ni", "distance_Å": 8.04, "neighbours": 2, "spins": "parallel", "J_meV": 1.8}, {"pair": "Ni–Ni", "distance_Å": 8.11, "neighbours": 4, "spins": "parallel", "J_meV": 2.5}]}, "ground_state": {"method": "r²SCAN+U", "program": "dft", "energy_above_hull_meV_per_atom": 0, "magnetic_order": "antiferromagnetic"}, "notes_on_the_results": {"notes": ["In this calculation it is an insulator, with a gap of 0.37 eV. That is judged on a k-mesh, between whose points so narrow a gap may close.", "All of one atom's couplings add up to: Ni +44.5 meV. In such a sum each counts as positive where it favours this order. The model fades them out between 7 and 14 Å, and each sum is of the faded ones, though the chief couplings are given whole. In the model, parallel spins lie 57 meV per spin above this order, with the structure held.", "This order isn't quite stable in the model, but cooling it in UppASD finds nothing that is lower by a thousandth of its energy.", "Couplings that oppose this order cancel 36% of those that favour it. The Monte Carlo's figure is sensitive to errors in that share.", "The magnons are from linear spin-wave theory without anisotropy. The long waves' speed in the slowest direction couldn't be settled.", "The remaining notes are on the crystal's structure and ground state.", "In its magnetic order, a distortion shifts atoms by up to 0.03 Å, which is averaged out in the structure that is given."]}, "run_times": {"this_property": ["r²SCAN single point (20 atoms, 60 k-points, spin-polarised, light settings): 15 s on 16 vCPUs (AMD EPYC).", "r²SCAN single point with exchange couplings (20 atoms, 96 k-points, spin-polarised): 5.5 min on 16 vCPUs (AMD EPYC).", "UppASD, classical Heisenberg Monte Carlo temperature scan with the model's ground state and spin waves (2 spins and 82 couplings per cell, supercells of some thousands of spins): 35 s on 16 vCPUs (Intel Xeon).", "Together these used 1.7 vCPU-hours."]}}